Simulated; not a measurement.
{"property": "adsorption energy", "adsorbate": "Cu(hfac)(vtms)", "adsorbate_name": "(hexafluoroacetylacetonato)(vinyltrimethylsilane)copper", "adsorbate_formula": "C10H13CuF6O2Si", "surface": "bare Cu(111)", "series": ["Adsorption of compounds of Cu on bare Cu(111), changing the ligands"], "definition": "The energy of the slab with one adsorbate, less those of the relaxed clean slab and the free adsorbate, so that a negative one means binding. It has no zero-point, thermal or spin–orbit term.", "method": "Plane-wave PAW DFT, with a dipole correction and Gaussian smearing of 0.2 eV, extrapolated to none. r²SCAN+rVV10 relaxed the slabs at a cutoff of 570 eV with a shifted 2×2 mesh, and their energies are single points with a shifted 3×3 mesh. rev-vdW-DF2 and vdW-DF2 each relaxed the lowest structure and its references again, with no search of its own (so a looser form may be lower in it) and with the slab scaled to its own lattice, at 510 eV (570 for vdW-DF2). The free adsorbate is in a box, at Γ with 0.01 eV of smearing, relaxed from a conformer that the learned potential OrbMol chose. The DFT code's cutoffs are the middle of a smooth edge, and its single points have its search for lower electronic states. The slab's runs have no spin.", "slab": "The slab was cut from the bulk crystal, with 4 atomic layers. The lowest 2 are held at the bulk's places. Its pattern was then repeated in a wider cell. Its cell has 108 Cu, and one adsorbate on one side, which is 0.67 per nm².", "search": "The learned potential PET-MAD with D3 and another learned potential proposed poses from 240 starts and 48 further moves. DFT took a few steps in 14 trials, and went on to relax 4. The search was for the whole molecule, and didn't look for its reactions, whose products may lie much lower. A further search with PET-MAD, from 80 more starts, let the molecule's ligands slip on its metal, and DFT's trials include its best whole poses. Starts were put in contact, so a barrier may lie between the gas and a structure here.", "known_errors": "Against 16 measured energies of NH₃ and small organic molecules on Cu, Ag, Au and Pt, r²SCAN+rVV10 failed our check. It missed them by 0.22 eV on average (31% of their mean), always binding too strongly, and changes between like cases by 0.22 eV (42%). The other methods' errors in the energies were 11% in rev-vdW-DF2, 34% in vdW-DF2 and 55% in RPBE (4 cases). None of those adsorbates had Cu or F or Si. Against the RPA on its own structures, on Cu, Ru, Mo and TiN, r²SCAN+rVV10 bound molecules more strongly by 0.42 eV on average (44%, in 38 cases), and atoms and radicals by 0.45 eV (12%, in 17). rev-vdW-DF2 did so by 21% and 13%. In 70 random cases, two searches that were at least as thorough as this one differed by over 0.05 eV in five (by up to 1.2 eV, or about 50%), and in a sixth only one of them found a minimum with the molecule whole. So a lower structure is missed in a few per cent or more. In 25 cases, 1.3 to 2 times the area moved the energy by 0.02 eV on average (1%), and 0.19 at most. On ten metallic faces two more held layers moved CO's and O's energies by 0.06 eV on average (2%), and by 0.13 at most.", "doubts": ["Some of these results are doubtful; see the notes after them."], "adsorption_energy_eV": {"r²SCAN+rVV10": -1.7, "rev-vdW-DF2": -1.2, "vdW-DF2": -0.96}, "agreement": "The 3 functionals agree on the sign. They span 0.74 eV, or 44% of r²SCAN+rVV10's value.", "in_r²SCAN+rVV10": {"geometry": {"about": "A bond here is a distance within 0.4 Å of the sum of two covalent radii, or 0.3 Å with H.", "binding": "Its Cu is bonded to 3 Cu of the surface; 1 of its O is bonded to 1 Cu of the surface.", "bonds_to_the_surface": {"adsorbate Cu (which had bonds to 2 C and 2 O) to surface Cu": {"ang": [2.45, 2.47, 2.58], "bond_index_ICOBI": [0.16, 0.16, 0.15]}, "adsorbate O (which had bonds to 1 C and 1 Cu) to surface Cu": {"ang": [2.19], "bond_index_ICOBI": [0.1]}}, "height_of_its_lowest_Cu_over_the_outermost_Cu_ang": 2.02, "its_most_changed_bonds_free_and_adsorbed_ang": {"Cu–O": [[1.916, 2.362], [1.917, 1.998]], "Cu–C": [[1.956, 2.102], [1.962, 2.084]], "C–C": [[1.399, 1.377], [1.537, 1.544], [1.536, 1.542], [1.394, 1.4]]}, "angles_free_and_adsorbed_deg": {"at its bonded O": [[122.7], [120.2]]}, "largest_move_in_the_slab_but_for_H_ang": {"Cu": 0.14}, "shortest_distance_to_its_periodic_images_ang": 3.85}, "parts_of_the_energy_eV": {"straining_the_slab": 0.06, "straining_the_adsorbate": 1.36, "between_its_periodic_images_without_the_slab": -0.05, "joining_the_two_in_those_shapes": -3.07}, "rVV10's_term_within_the_whole_eV": -1.09, "bader_charges_e": {"net_on_the_adsorbate's_atoms": -0.35, "at_its_closest_bonds_before_and_after": {"adsorbate Cu (which had bonds to 2 C and 2 O)": [0.82, 0.56], "adsorbate O (which had bonds to 1 C and 1 Cu)": [-1.18, -1.21], "surface Cu": [-0.03, -0.01]}}, "dipole_of_the_free_adsorbate_debye": 3.05, "work_function_clean_and_covered_eV": [4.94, 4.54], "d_band_centre_of_the_clean_site_from_the_fermi_level_eV": {"Cu": -2.6}, "other_relaxed_structures": [{"binding": "Its Cu is bonded to 3 Cu of the surface, in a hollow with an atom of the next layer beneath it.", "closest_bonds": ["adsorbate Cu (which had bonds to 2 C and 2 O) to surface Cu, 2.46 Å", "adsorbate Cu (which had bonds to 2 C and 2 O) to surface Cu, 2.48 Å"], "energy_from_the_same_zero_eV": -1.68}], "structure": {"about": "In Å, from the slab's nearest atom, with z along the outward normal.", "cell_ang": [[13.081, 0.0, 0.0], [-6.541, 11.329, 0.0], [0.0, 0.0, 30.0]], "adsorbate": ["Cu 1.28 2.33 1.88", "F -2.39 4.83 2.92", "C -2.48 3.65 3.54", "F -3.74 3.21 3.44", "F -2.23 3.86 4.85", "C -1.46 2.64 2.98", "O -0.43 3.16 2.48", "C -1.77 1.28 3.17", "C -0.92 0.23 2.82", "C -1.36 -1.16 3.33", "F -2.64 -1.44 3.00", "F -0.59 -2.14 2.84", "F -1.27 -1.21 4.67", "O 0.16 0.28 2.17", "H -2.69 1.04 3.67", "C 2.96 1.63 2.93", "C 2.21 2.45 3.75", "Si 2.68 4.22 4.18", "C 1.38 5.46 3.65", "C 2.86 4.27 6.04", "C 4.31 4.62 3.34", "H 3.88 2.00 2.47", "H 2.82 0.55 2.90", "H 1.43 1.96 4.34", "H 1.23 5.43 2.57", "H 1.71 6.47 3.91", "H 0.42 5.27 4.12", "H 3.62 3.56 6.39", "H 1.92 4.01 6.54", "H 3.15 5.27 6.38", "H 4.22 4.49 2.26", "H 4.59 5.66 3.52", "H 5.13 3.98 3.68"], "nearest_atoms_of_the_slab": ["Cu 0.00 0.00 0.00", "Cu -0.03 2.53 -0.18", "Cu 4.34 5.02 -0.14", "Cu 2.20 1.26 -0.15", "Cu 2.15 3.75 -0.10", "Cu 4.36 2.50 -0.14", "Cu 2.16 6.28 -0.13", "Cu -0.02 5.03 -0.13", "Cu -0.02 -2.54 -0.14", "Cu -2.21 -1.27 -0.16", "Cu -2.22 3.77 -0.17", "Cu 4.36 -0.02 -0.15", "Cu -2.24 1.25 -0.15", "Cu -2.20 6.28 -0.14", "Cu 6.52 3.76 -0.14", "Cu 2.18 -1.29 -0.15", "Cu -0.02 7.54 -0.13", "Cu -4.39 5.02 -0.13", "Cu -4.39 2.51 -0.13", "Cu -4.38 -2.54 -0.13", "Cu -2.20 -3.79 -0.14", "Cu 6.52 6.28 -0.13", "Cu 6.52 1.24 -0.13", "Cu -4.39 -0.02 -0.13"]}}, "as_the_other_functionals_relaxed_it": {"rev-vdW-DF2": {"lattice_longer_by_percent": 1.3, "bond_from_its_Cu_to_Cu_ang": 2.48}, "vdW-DF2": {"lattice_longer_by_percent": 5.4, "binding": "Its Cu is bonded to 3 Cu of the surface, in a hollow with an atom of the next layer beneath it.", "bond_from_its_Cu_to_Cu_ang": 2.56}}, "orbital_levels_from_the_vacuum_eV": {"about": "An empty level within 1.2 eV of the vacuum is left out.", "r²SCAN+rVV10": {"free_adsorbate": {"highest_filled": -6.24, "lowest_empty": -3.33}}}, "notes_on_the_results": {"doubts": ["It counts as whole, but has 1 Cu–O bond stretched by over 18%, and so has gone part of the way to a reaction."]}, "runs_below": "They are those on the slab with its adsorbate, and any that ran out of memory. The references' had like inputs, and are left out with their warnings. The first steps were stopped after six on purpose, which the DFT code can call a failure.", "run_times": ["run in the DFT code that needed more memory, 7 runs: 21 to 253 s each on 8 vCPUs (AMD EPYC).", "relaxations with a learned potential, and not DFT (141 atoms): 76 s on one shared H100.", "search for poses with the learned potential PET-MAD-S 1.6.0 and D3, 2 runs (141 atoms): 1,621 to 2,321 s each on 16 vCPUs (AMD EPYC, Intel Xeon).", "r²SCAN+rVV10 first steps from several poses in the DFT code, 4 runs (141 atoms): 1,778 to 3,796 s each on 8 vCPUs (AMD EPYC).", "r²SCAN+rVV10 relaxation, 7 runs (141 atoms): 258 to 6,036 s each on 8 vCPUs (AMD EPYC, Intel Xeon).", "r²SCAN+rVV10 single point, 2 runs (141 atoms): 687 to 1,485 s each on 16 vCPUs (AMD EPYC).", "rev-vdW-DF2 relaxation (141 atoms): 963 s on 8 vCPUs (AMD EPYC).", "rev-vdW-DF2 single point (141 atoms): 83 s on 32 vCPUs (AMD EPYC).", "vdW-DF2 relaxation (141 atoms): 862 s on 16 vCPUs (AMD EPYC).", "vdW-DF2 single point (141 atoms): 168 s on 32 vCPUs (AMD EPYC)."]}